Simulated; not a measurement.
{"formula": "Ba2CoTeO6", "space_group": "Fm-3m", "property": "electronic permittivity and Born charges", "method": {"name": "HSE06 perturbation theory, with the ions held, on the structure from r²SCAN+U (U = 2.3 eV on Co), in its magnetic order and averaged over that order's domains", "program": "dft", "known_error": "In our tests of HSE06 on 15 magnetic insulators, beside four in which it gave no value or didn't finish, the electronic permittivity was typically 6% from the measured one, and no crystal's mean error was much over 10%, except in two compounds of Eu, whose values were 20 and 51% too high."}, "notes": ["The indices and the reflectance, at normal incidence, hold well below the gap and above the vibrations, and the polarisability is by Clausius and Mossotti's relation.", "Tensors have x along a and y in the plane of a and b, and a Born tensor is that of the atom at its site's listed position, with a row for each direction of the field.", "The structure's stability wasn't tested in HSE06.", "The values leave out spin–orbit coupling.", "The remaining notes are on the crystal's structure and ground state.", "In our tests on oxides, the gap in r²SCAN with a U missed measured ones by 0.5 eV on average, and was about as often too wide as too narrow.", "r²SCAN+U can choose the wrong magnetic order, or give one to a crystal that really has none."], "values": {"electronic_permittivity": 4.06, "refractive_index": 2.01, "principal_refractive_indices": [2.014, 2.014, 2.014], "birefringence": 0.0, "reflectance_below_the_gap": 0.113, "electronic_polarisability_Å3_per_formula_unit": 16.3, "electronic_permittivity_tensor": [[4.06, 0, 0], [0, 4.06, 0], [0, 0, 4.06]], "born_charges_e": [{"site": "Ba", "mean": 2.78}, {"site": "Co", "mean": 2.77}, {"site": "Te", "mean": 5.12}, {"site": "O", "mean": -2.24, "tensor": [[-3.04, 0, 0], [0, -1.84, 0], [0, 0, -1.84]]}]}, "structure": {"cell": {"a": 8.155}, "sites": [["Ba", "8c", 0.25, 0.25, 0.25], ["Co", "4a", 0, 0, 0], ["Te", "4b", 0.5, 0.5, 0.5], ["O", "24e", 0.2622, 0, 0]], "relaxed_in": "r²SCAN+U (U = 2.3 eV on Co)", "starting_structure": "a calculated one from the Alexandria database"}, "ground_state": {"method": "r²SCAN+U", "program": "dft", "energy_above_hull_meV_per_atom": 0, "magnetic_order": "antiferromagnetic"}, "run_times": {"this_property": ["HSE06 single point (20 atoms, 18 k-points, spin-polarised): 3.8 min on 16 vCPUs (AMD EPYC).", "HSE06 DFPT permittivity and Born charges with their ground state (20 atoms, 18 k-points, further k-points of its own for the field's response, spin-polarised): 2.6 min on 32 vCPUs (AMD EPYC).", "Together these used 2.4 vCPU-hours."]}}